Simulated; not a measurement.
{"formula": "Sr3CoPtO6", "space_group": "C2/c", "property": "vacancy", "of": {"defect": "Co vacancy", "charge": 0}, "method": {"name": "r²SCAN+U (U = 2.3 eV on Co) supercell, relaxed in a fixed cell", "program": "dft", "known_error": ""}, "notes": ["It is in a ferromagnetic supercell of 88 atoms that repeats every 11.3 Å.", "With a U, the energy of elemental Co has a shift that is fitted to measured formation enthalpies.", "In the compound the chemical potential of Co is at most its element's, and wherever it is lower, the vacancy costs less by as much.", "Only the neutral defect was calculated, though in a crystal with a gap a charged one may cost less.", "The values leave out spin–orbit coupling.", "The remaining notes are on the crystal's structure and ground state.", "In our tests on oxides, the gap in r²SCAN with a U missed measured ones by 0.5 eV on average, and was about as often too wide as too narrow.", "r²SCAN+U can choose the wrong magnetic order, or give one to a crystal that really has none.", "With a U, an order of the d orbitals can distort a crystal far more than it really does."], "caution": "The crystal's structure or ground state is in some doubt; see the notes after the results.", "structure": {"cell": {"a": 9.334, "b": 9.603, "c": 6.679, "beta": 92.2}, "sites": [["Sr", "4e", 0, 0.1129, 0.25], ["Sr", "8f", 0.1836, 0.4312, 0.3859], ["Co", "4e", 0, 0.746, 0.25], ["Pt", "4c", 0.25, 0.25, 0], ["O", "8f", 0.0589, 0.3453, 0.0355], ["O", "8f", 0.1269, 0.0873, 0.9058], ["O", "8f", 0.2234, 0.3158, 0.7131]], "relaxed_in": "r²SCAN+U (U = 2.3 eV on Co)", "starting_structure": "a calculated one from the Materials Cloud three-dimensional crystals database, as copied in the data set Massive Atomic Diversity"}, "values": {"formation_energy_with_its_atom_put_in_its_element_eV": 3.14, "element_as": "Co's fitted energy", "change_of_net_moment_muB": -5.0}, "ground_state": {"method": "r²SCAN+U", "program": "dft", "energy_above_hull_meV_per_atom": 0, "magnetic_order": "ferromagnetic", "kind_of_order_is_decided_in_this_method": false}, "notes_on_the_results": {"notes": ["Relaxing moves the nearest atoms: 6 O by 0.21 Å outwards on average.", "The crystal's gap in r²SCAN+U is 2.82 eV, and the vacancy leaves 2.0 holes in the valence band or near it. Electrons or holes crowd the band of so small a cell, and an estimate of that, 0.06 eV, has been taken off the energy.", "If Co's charge in the crystal is +2, as was assumed, its vacancy leaves two holes. A U can hold them on single atoms, so relaxations were started with them on chosen atoms, and with none chosen. In the lowest, no single atom with a U takes up much of them. Of the two starts, one ended in that state. The start on 1 Co at 5.6 Å and 1 Co at 5.8 Å ended with them partly on 1 Co at 5.6 Å and 1 Co at 5.8 Å, 0.50 eV higher, and with a net moment of 23.0 μB in the cell against the lowest's 19.0. No start put a lone hole on a single anion. Other placements may be lower.", "A learned potential (PET-OMat) gave DFT its first guess, and found no other low minimum by pushing the atoms around this vacancy. Two further starting structures for DFT had a new bond between two of the vacancy's anions. Those gave no clearly lower form. Also relaxed: the same site from a starting structure with bonded anions, 2.27 eV higher (its largest move is O's 0.91 Å and its shortest new contact is O–O at 1.45 Å).", "The remaining notes are on the crystal's structure and ground state.", "The crystal's relaxation began in space group R-3c with 22 atoms in the primitive cell, and didn't keep that symmetry.", "The magnetic order is undecided, since the lowest states are too close to rank with confidence.", "The gap depends on the order: in r²SCAN+U and on the same k-points, another state, with opposed spins and no net moment, has a gap that is 0.17 eV wider."]}, "run_times": {"this_property": ["The learned potential PET-OMat, relaxations of a supercell with a vacancy (87 atoms, 1 defect position): 63 s on 16 vCPUs (AMD EPYC).", "r²SCAN+U relaxation in a fixed cell, 7 runs (4 k-points, spin-polarised): from 90 s (88 atoms, 5 steps) to 29 min (87 atoms, 13 steps) on 16 vCPUs, summing to 63 min.", "r²SCAN+U single point (22 atoms, 16 k-points, spin-polarised): 31 s on 4 vCPUs (Intel Xeon).", "r²SCAN+U single point, 2 runs (spin-polarised): 22 s (22 atoms, 64 k-points) and 3.8 min (87 atoms, 16 k-points) on 16 vCPUs (Intel Xeon).", "Together these used 18 vCPU-hours.", "Its runs, timed or not, include those on the perfect crystal, but not any shared ones behind its element's energy."]}}